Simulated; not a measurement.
{"series": "Loss of C2H4 from Zr(C2H4)Z4 as a neutral molecule, in the gas", "what_changes": "the ligand Z, which stays", "about": "These values are gathered from the members' own records, and the series may have further members that aren't given here. A pair of members is compared in the methods that have both. The methods disagree on it if two put it in opposite orders, each by more than any stated margin, and it's otherwise too close to tell if one is within that margin. Signs are counted likewise. A percentage is null where the mean size is within the margin. Agreement between methods doesn't show that they're right.", "quantities": [{"quantity": "the reaction's enthalpy at 298 K, in kJ/mol", "methods_and_checks": ["Single points, in Gaussian bases, on PBE0-D3(BJ) structures, with shared vibrational and spin–orbit terms. CCSD(T) is in a triple-zeta basis, with MP2's correction to quadruple zeta. A member may never have been made. The check that follows covers only the members that are marked as within it. On 25 measured binding enthalpies of neutral ligands (mostly CO on transition metals, and amines and ethers on group 13), ωB97M-V is off by a mean of 13 kJ/mol (12%), and misses the marks that were set beforehand."], "members": [{"member": "ZrF4(C2H4) (Z = F)", "ωB97M-V": 30.9, "PBE0-D3(BJ)": 28.1, "r²SCAN-D4": 30.8, "ωB97M(2)": 30.3, "CCSD(T)": 30.3}, {"member": "ZrCl4(C2H4) (Z = Cl)", "ωB97M-V": 21.0, "PBE0-D3(BJ)": 20.8, "r²SCAN-D4": 18.1, "ωB97M(2)": 19.4, "CCSD(T)": 18.1}, {"member": "Zr(NMe2)4(C2H4) (Z = NMe2, dimethylamido)", "note": "In the lowest form found, C2H4 is only loosely held, over 1.3 times the sum of the covalent radii from the centre.", "ωB97M-V": 12.9, "PBE0-D3(BJ)": 13.5, "r²SCAN-D4": 11.5, "ωB97M(2)": 11.4, "CCSD(T)": 13.0}, {"member": "Zr(OMe)4(C2H4) (Z = OMe, methoxo)", "note": "In the lowest form found, C2H4 is only loosely held, over 1.3 times the sum of the covalent radii from the centre.", "ωB97M-V": 11.9, "PBE0-D3(BJ)": 11.6, "r²SCAN-D4": 11.8, "ωB97M(2)": 9.7, "CCSD(T)": 11.3}], "agreement": {"margin": 4.0, "all methods": {"on_each_member's_sign": {"agree": 4, "disagree": 0}, "on_each_pair's_order": {"agree": 5, "disagree": 0, "too_close_to_tell": 1}}, "PBE0-D3(BJ) against ωB97M-V": {"on_each_member's_sign": {"agree": 4, "disagree": 0}, "on_each_pair's_order": {"agree": 5, "disagree": 0, "too_close_to_tell": 1}, "mean_difference": -0.675, "mean_absolute_difference_as_percent_of_the_mean_size": 5.1, "mean_absolute_difference_in_changes_between_members_as_percent_of_their_mean_size": 15.8}, "r²SCAN-D4 against ωB97M-V": {"on_each_member's_sign": {"agree": 4, "disagree": 0}, "on_each_pair's_order": {"agree": 5, "disagree": 0, "too_close_to_tell": 1}, "mean_difference": -1.12, "mean_absolute_difference_as_percent_of_the_mean_size": 5.9, "mean_absolute_difference_in_changes_between_members_as_percent_of_their_mean_size": 14.9}, "ωB97M(2) against ωB97M-V": {"on_each_member's_sign": {"agree": 4, "disagree": 0}, "on_each_pair's_order": {"agree": 5, "disagree": 0, "too_close_to_tell": 1}, "mean_difference": -1.48, "mean_absolute_difference_as_percent_of_the_mean_size": 7.7, "mean_absolute_difference_in_changes_between_members_as_percent_of_their_mean_size": 7.5}, "CCSD(T) against ωB97M-V": {"on_each_member's_sign": {"agree": 4, "disagree": 0}, "on_each_pair's_order": {"agree": 5, "disagree": 0, "too_close_to_tell": 1}, "mean_difference": -1.0, "mean_absolute_difference_as_percent_of_the_mean_size": 5.5, "mean_absolute_difference_in_changes_between_members_as_percent_of_their_mean_size": 13.8}}}]}